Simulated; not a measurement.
{"formula": "RhPd3Si4", "space_group": "Pm", "property": "optical response and colour of a metal", "method": {"name": "r²SCAN", "program": "dft", "known_error": "In our tests on 21 metals, its reflectance near 633 nm missed the measured one by 4 percentage points in the median, but by 19 to 28 in copper, TiN and AuAl₂, and in an earlier test by 38 in VN."}, "notes": ["The spectrum is that of independent particles, without local fields or spin–orbit coupling. The free electrons' damping isn't calculated, but taken as 0.1 eV. The transitions between bands are smeared by 0.1 eV, and their lifetimes, which would smooth peaks and dips, are left out.", "A reflectance is a flat surface's at normal incidence, and the colour is that of its mirror reflection in daylight. They and ε are means over polarisations. The film is free-standing and has that mean ε, and the sunlight is AM1.5G. The sphere is far smaller than the wavelength, and a value for a range is a mean over photon energy.", "The lowest plasmon is taken as the first energy at which ε₁ rises through zero with an ε₂ under 2, or under 5 if that zero is sharp. The strongest peak of energy loss can lie far higher. Over 8 eV ε₁ often grazes zero, so the plasmon can be many eV wide, and another zero could have counted. Its energy hasn't been tested against measurement."], "values": {"unscreened_plasma_energy_of_free_electrons_eV": 4.63, "least_unscreened_plasma_energy_over_polarisations_eV": 3.38, "polarisation_of_plasmon_and_onset": "in the direction in which the crystal conducts best", "lowest_plasmon_eV": 20.16, "interband_onset_eV": null, "reflectance_percent": {"450 nm": 48, "550 nm": 45, "633 nm": 46, "650 nm": 46}, "permittivity_at_633_nm": {"ε1": 7.3, "ε2": 17}, "interband_ε2": {"0.5 eV": 41, "0.75 eV": 15, "1 eV": 9.6, "1.25 eV": 12, "1.5 eV": 14, "2 eV": 16, "3 eV": 16, "5 eV": 11}, "colour_CIELAB": {"L*": 73, "a*": 1, "b*": -2, "C*": 2}, "sunlight_absorbed_by_an_opaque_piece_percent": 50, "daylight_through_a_10_nm_film_percent": 27, "width_of_hyperbolic_range_eV": 0.0, "absorption_of_a_small_sphere_in_water_um2_per_um3": {"400 to 700 nm": 12, "700 to 1350 nm": 7.8}, "mean_interband_ε2_from_800_to_2500_nm": 16}, "structure": {"cell": {"a": 5.562, "b": 3.389, "c": 6.148, "beta": 90.25}, "sites": [["Rh", "1a", 0, 0, 0], ["Pd", "1a", 0.4989, 0, 0.118], ["Pd", "1b", 0.0052, 0.5, 0.6127], ["Pd", "1b", 0.5032, 0.5, 0.5033], ["Si", "1a", 0.321, 0, 0.7419], ["Si", "1a", 0.8298, 0, 0.3725], ["Si", "1b", 0.1731, 0.5, 0.2311], ["Si", "1b", 0.6922, 0.5, 0.8845]], "relaxed_in": "r²SCAN", "starting_structure": "a guess, made by putting other elements into another crystal's structure, and relaxing or resizing it with learned potentials"}, "ground_state": {"method": "r²SCAN", "program": "dft", "energy_above_hull_meV_per_atom": 0, "magnetic_order": "none"}, "notes_on_the_results": {"notes": ["The free electrons' plasma energy is 4.63 eV (5.2 along a, 5.1 along b and 3.4 along c). The plasmon is given for light polarised in the direction in which the crystal conducts best. That polarisation's ε₁ first rises through zero at 1.17 eV, but with an ε₂ of 9.9 that is too damped to count as a plasmon. The lowest zero that is sharp, or has little loss, is the plasmon at 20.16 eV.", "Up to 8 eV, the mean ε₂ of the transitions between bands has a local peak of 17 at 2.6 eV. For light polarised in the direction in which the crystal conducts best, the ε₂ of the transitions between bands is already over 1 at 0.3 eV, the lowest energy that is looked at, so no onset is given. A clear window, in which it stays under 1 just above the plasmon, is looked for only where the plasmon lies under 5 eV.", "At 633 nm, depending on the polarisation, the reflectance runs from 41 to 48%, a contrast of 7 points.", "Between 0.5 and 5 eV, a small sphere of it in water absorbs with its most prominent peak at 1.08 eV, where its cross-section for each volume is 9.8 μm² per μm³ and ε is −3.6 + 8.9i for the polarisation that absorbs most. By 5 eV that cross-section has risen further, to 45. The sphere's plasmon needs ε₁ near −3.5 and a small ε₂.", "From 4.69 eV to 5.76 eV, ε₁ is negative for one polarisation and positive for another, and that is the widest of several such stretches. But to count as hyperbolic it has to be larger in size than ε₂ in both, and no such range is 0.05 eV wide. Within that stretch it comes nearest at 4.88 eV, where ε is −0.47 + 9.2i along b and 2.3 + 12i at 23° from c."]}, "run_times": {"this_property": ["r²SCAN single point with independent-particle optics (8 atoms, 504 k-points, 57 empty bands, k·p interpolation between the k-points): 86 min on 4 vCPUs (AMD EPYC)."]}}